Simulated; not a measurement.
{"formula": "BaGeSiS4", "space_group": "P2_1/m", "property": "electric field gradients and quadrupole couplings", "method": {"name": "r²SCAN+rVV10", "program": "dft", "known_error": "In our tests on 74 crystals, 83 quadrupole couplings of various elements lay typically 10% from the measured ones, and within 25% four times in five, though small ones can be far off."}, "notes": ["The gradients are for atoms at rest. Vzz is the tensor's principal value of largest size. A coupling is the size of eQVzz/h, for the isotope's tabulated quadrupole moment Q (Stone, IAEA, INDC(NDS)-0833, 2021). A site's number counts its element's sites in the structure's order.", "The remaining notes are on the crystal's structure and ground state.", "The gap in r²SCAN+rVV10 is typically 20 to 30% too narrow, by our tests."], "caution": "Some of these results are doubtful; see the notes after them.", "values": {"sites": {"Ba": {"Vzz_1e21_V_per_m2": 3.9, "asymmetry": 0.87, "isotope": "137Ba", "quadrupole_coupling_size_MHz": 22.2, "highest_NQR_line_MHz": 12.4}, "Ge": {"Vzz_1e21_V_per_m2": -11.5, "asymmetry": 0.35, "isotope": "73Ge", "quadrupole_coupling_size_MHz": 54.7, "highest_NQR_line_MHz": 9.02}, "Si": {"Vzz_1e21_V_per_m2": -1.47, "asymmetry": 0.1}, "S1": {"Vzz_1e21_V_per_m2": 10.9, "asymmetry": 0.1, "Vzz_axis": "towards a neighbouring Si", "isotope": "33S", "quadrupole_coupling_size_MHz": 18.3, "highest_NQR_line_MHz": 9.18}, "S2": {"Vzz_1e21_V_per_m2": -12.6, "asymmetry": 0.51, "Vzz_axis": "along b", "isotope": "33S", "quadrupole_coupling_size_MHz": 21.2, "highest_NQR_line_MHz": 11.1}, "S3": {"Vzz_1e21_V_per_m2": -11.2, "asymmetry": 0.61, "Vzz_axis": "at 90° to its shortest bond (to Si)", "isotope": "33S", "quadrupole_coupling_size_MHz": 18.7, "highest_NQR_line_MHz": 9.92}}}, "structure": {"cell": {"a": 7.403, "b": 6.544, "c": 7.725, "beta": 108.06}, "sites": [["Ba", "2e", 0.012, 0.25, 0.2469], ["Ge", "2e", 0.4877, 0.25, 0.2362], ["Si", "2e", 0.309, 0.25, 0.7721], ["S", "2e", 0.072, 0.25, 0.8646], ["S", "2e", 0.585, 0.25, 0.9694], ["S", "4f", 0.2856, 0.5049, 0.5933]], "relaxed_in": "r²SCAN+rVV10", "starting_structure": "a calculated one from the Alexandria database"}, "ground_state": {"method": "r²SCAN+rVV10", "program": "dft", "energy_above_hull_meV_per_atom": 30, "magnetic_order": "none"}, "notes_on_the_results": {"notes": ["By Löwdin's projections, S1's p orbital along the axis of Vzz holds 1.36 electrons, and the two across it 1.70 each on average; S2's p orbital along the axis of Vzz holds 1.78 electrons, and the two across it 1.42 each on average; S3's p orbital along the axis of Vzz holds 1.75 electrons, and the two across it 1.43 each on average. These counts move charge from anions to cations, so they compare only between sites with like neighbours, and to about 0.03 electron. In our tests such counts followed large changes of a gradient, but not always those of about 10%.", "Where the asymmetry is near 1, Vzz's sign and axis say little."]}, "run_times": {"this_property": ["r²SCAN+rVV10 single point with electric field gradients (14 atoms, 120 k-points): 12 s on 16 vCPUs (AMD EPYC).", "r²SCAN+rVV10 single point (14 atoms, 120 k-points): 14 s on 16 vCPUs (AMD EPYC).", "Together these used 6.9 vCPU-minutes."]}}